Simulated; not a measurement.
{"formula": "AgAsS2O8", "space_group": "R-3", "property": "elastic stiffness", "method": {"name": "r²SCAN, from the stresses under strains of about 1% with the atoms relaxed, at 0 K", "program": "dft", "known_error": "In our tests of r²SCAN on semiconductors and insulators without moments, the bulk modulus was typically 6% from the measured one (167 crystals), and the shear modulus 4%, mostly too high (57)."}, "notes": ["The constants are the independent ones, in Voigt's notation, with x along a and y in the plane of a and b.", "The first three moduli are a polycrystal's, as Hill's means of Reuss's and Voigt's bounds, and they give the sound speeds and the Debye temperature. The hydrostatic bulk modulus is a single crystal's, in the limit of zero pressure. The minimum conductivity is Cahill's estimate of what vibrations alone would carry in the same solid fully disordered, at high temperature, and isn't the crystal's.", "An elastically stable crystal can still have unstable vibrations.", "The remaining notes are on the crystal's structure and ground state.", "r²SCAN puts Cu's and Ag's filled d levels too high, so such a compound's gap is typically 0.8 to 1.5 eV too narrow, and can close."], "structure": {"cell": {"a": 4.82, "c": 21.869}, "sites": [["Ag", "3a", 0, 0, 0], ["As", "3b", 0, 0, 0.5], ["S", "6c", 0, 0, 0.2491], ["O", "6c", 0, 0, 0.3154], ["O", "18f", 0.002, 0.2925, 0.2255]], "relaxed_in": "r²SCAN", "starting_structure": "a calculated one from the Alexandria database"}, "values": {"bulk_modulus_GPa": 45.1, "shear_modulus_GPa": 22.1, "young_modulus_GPa": 56.9, "poisson_ratio": 0.29, "elastically_stable": true, "elastic_constants_GPa": {"C11": 91.6, "C12": 45.9, "C13": 31.9, "C33": 43.2, "C44": 27.4, "C14": 3.6, "C15": 0.6}, "density_g_per_cm3": 4.24, "hydrostatic_bulk_modulus_GPa": 40.6, "bulk_modulus_bounds_GPa": [40.6, 49.5], "shear_modulus_bounds_GPa": [20.8, 23.3], "universal_anisotropy_index": 0.82, "bulk_over_shear_modulus": 2.04, "young_moduli_along_x_y_z_GPa": [59.8, 59.8, 28.4], "linear_compressibilities_along_x_y_z_per_TPa": [2.89, 2.89, 18.9], "longitudinal_sound_speed_km_per_s": 4.19, "transverse_sound_speed_km_per_s": 2.28, "mean_sound_speed_km_per_s": 2.54, "debye_temperature_K": 329, "minimum_lattice_thermal_conductivity_W_per_m_K": 0.92}, "ground_state": {"method": "r²SCAN", "program": "dft", "energy_above_hull_meV_per_atom": 73, "magnetic_order": "none"}, "run_times": {"this_property": ["r²SCAN relaxation in a fixed cell for the elastic constants, 5 runs (12 atoms, 196 k-points): from 6 s (1 step) to 26 s (6 steps) on 16 vCPUs (AMD EPYC), summing to 90 s."]}}